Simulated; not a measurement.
{"formula": "KHBr", "space_group": "C2/m", "property": "effective masses", "method": {"name": "r²SCAN+rVV10 without spin–orbit coupling or phonons, as the bare bands' conductivity masses, averaged over each edge's carriers at 300 K", "program": "The DFT code and BoltzTraP2 26.3.1", "known_error": "In our tests against HSE06 with spin–orbit coupling, r²SCAN's mean masses were 8% off for the electrons of 12 semiconductors and 13% off for the holes of nine, which were mostly too light."}, "notes": ["A carrier's mass is the harmonic mean over directions.", "The distance to the next band is the least at one k-point, among the states within 0.1 eV of the edge.", "Coordinates of k are in the reciprocal axes of the conventional cell.", "The remaining notes are on the crystal's structure and ground state.", "The gap in r²SCAN+rVV10 is typically 20 to 30% too narrow, by our tests."], "caution": "Some of these results are doubtful; see the notes after them.", "values": {"electron_mass_mₑ": 0.93, "electron_masses_by_direction_mₑ": {"at 11° from a": 0.54, "along b": 0.82, "at 11° from the normal to the ab plane": 6.5}, "electron_density_of_states_mass_mₑ": 1.3, "effective_density_of_conduction_states_at_300_K_per_cm3": 3.7e+19, "conduction_bottom_at": "zone-boundary point k = (0, 0, 0.5)", "distance_to_the_next_conduction_band_eV": 1.21, "hole_mass_mₑ": 2.3, "hole_masses_by_direction_mₑ": {"at 6° from the normal to the ab plane": 1.1, "along b": 4.7, "at 6° from a": 5.9}, "hole_density_of_states_mass_mₑ": 2.8, "effective_density_of_valence_states_at_300_K_per_cm3": 1.2e+20, "valence_top_at": "Γ", "distance_to_the_next_valence_band_eV": 0.09}, "structure": {"cell": {"a": 8.694, "b": 6.055, "c": 6.513, "beta": 87.79}, "sites": [["K", "4i", 0.1909, 0, 0.2459], ["H", "4i", 0.4716, 0, 0.9582], ["Br", "4i", 0.1803, 0, 0.7441]], "relaxed_in": "r²SCAN+rVV10", "starting_structure": "a calculated one from the Alexandria database"}, "ground_state": {"method": "r²SCAN+rVV10", "program": "dft", "energy_above_hull_meV_per_atom": 45, "magnetic_order": "none"}, "notes_on_the_results": {"notes": ["HSE06 puts the conduction bottom at Γ, so the electrons' masses may differ from these."]}, "run_times": {"this_property": ["r²SCAN+rVV10 single point with band energies (6 atoms, 60 k-points, bands at 93 k-points): 12 s on 4 vCPUs (Intel Xeon).", "r²SCAN+rVV10 single point with band energies, 4 runs (6 atoms, 60 k-points): from 4 s (bands at 257 k-points) to 8 s (bands at 320 k-points) on 16 vCPUs (Intel Xeon), summing to 21 s.", "BoltzTraP2, band interpolation and Boltzmann transport (6 atoms, 6 bands, 611 irreducible k-points): 8 s on 4 vCPUs (Intel Xeon).", "Together these used 6.9 vCPU-minutes."]}}